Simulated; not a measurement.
{"formula": "Cs2PuO3", "space_group": "Cmc2_1", "property": "electric field gradients and quadrupole couplings", "method": {"name": "r²SCAN+U (U = 1 eV on Pu)", "program": "dft", "known_error": "In our tests on 74 crystals, none a known magnet or with a U, 83 quadrupole couplings lay typically 10% from the measured ones, but small ones can be far off, and in four salts with nearly degenerate d orbitals Fe's Mössbauer splittings were mostly 1.6 to 3 times too large."}, "notes": ["The gradients are for atoms at rest. Vzz is the tensor's principal value of largest size. A coupling is the size of eQVzz/h, for the isotope's tabulated quadrupole moment Q (Stone, IAEA, INDC(NDS)-0833, 2021). A site's number counts its element's sites in the structure's order.", "Spin–orbit coupling is left out, which can move the gradients at and beside Pu. In our tests it moved some heavy elements' by next to nothing, and Bi's in Bi₂Se₃ by over half.", "The remaining notes are on the crystal's structure and ground state.", "r²SCAN+U can choose the wrong magnetic order, or give one to a crystal that really has none."], "caution": "The crystal's structure or ground state is in some doubt; see the notes after the results.", "structure": {"cell": {"a": 11.597, "b": 7.615, "c": 6.506}, "sites": [["Cs", "8b", 0.1639, 0.1384, 0], ["Pu", "4a", 0, 0.4169, 0.4633], ["O", "4a", 0, 0.1536, 0.4087], ["O", "8b", 0.1197, 0.4841, 0.7239]], "relaxed_in": "r²SCAN+U (U = 1 eV on Pu)", "starting_structure": "a calculated one from the Alexandria database"}, "values": {"sites": {"Cs": {"Vzz_1e21_V_per_m2": 3.74, "asymmetry": 0.45, "isotope": "133Cs", "quadrupole_coupling_size_MHz": 0.31, "highest_NQR_line_MHz": 0.065}, "Pu": {"Vzz_1e21_V_per_m2": null}, "O1": {"Vzz_1e21_V_per_m2": -3.11, "asymmetry": 0.26, "Vzz_axis": "towards a neighbouring Pu", "isotope": "17O", "quadrupole_coupling_size_MHz": 1.93, "highest_NQR_line_MHz": 0.57}, "O2": {"Vzz_1e21_V_per_m2": 2.05, "asymmetry": 0.79, "isotope": "17O", "quadrupole_coupling_size_MHz": 1.27, "highest_NQR_line_MHz": 0.348}}}, "ground_state": {"method": "r²SCAN+U", "program": "dft", "energy_above_hull_meV_per_atom": 0, "magnetic_order": "antiferromagnetic"}, "notes_on_the_results": {"notes": ["In 10²¹ V/m², Vzz comes out as −64.8 (asymmetry 0.57) at Pu. That isn't given as a value, since the f shell may be partly filled, and this calculation can't be relied on for which of its orbitals are filled.", "By Löwdin's projections, O1's p orbital along the axis of Vzz holds 1.63 electrons, and the two across it 1.59 each on average; O2's p orbital along the axis of Vzz holds 1.59 electrons, and the two across it 1.63 each on average. These counts move charge from anions to cations, so they compare only between sites with like neighbours, and to about 0.03 electron. In our tests an imbalance of under 0.2 electron followed the gradient poorly.", "The gradients are those of the magnetic state, whose order, uneven filling of the orbitals or slight distortion can give a site a gradient or an asymmetry that the structure's symmetry forbids. Where it makes a site's atoms differ, the largest is given. Vzz runs from +1.98 to +2.05 at O2 and from +3.29 to +3.74 at Cs. An NQR line leaves out the hyperfine field of that order, which would split it.", "The remaining notes are on the crystal's structure and ground state.", "The ground state's moments on plutonium are the spins alone, without the orbital moments that spin–orbit coupling brings. The real moments on plutonium, and their order, may be quite different, or they may vanish.", "An order of the f orbitals strains the crystal by up to 0.4% and shifts atoms by up to 0.03 Å, which is averaged out in the structure that is given.", "The electrons with a U may settle in several states, and this is the lowest that a search found in this cell."]}, "run_times": {"this_property": ["r²SCAN+U single point with electric field gradients (24 atoms, 72 k-points, spin-polarised): 1.9 min on 16 vCPUs (Intel Xeon).", "r²SCAN+U single point (24 atoms, 72 k-points, spin-polarised): 2.1 min on 16 vCPUs (Intel Xeon).", "Together these used 63 vCPU-minutes."]}}